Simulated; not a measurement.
{"fragment": "BH2", "formula": "BH2", "face": "Ru(10-11)", "about": "Part of a network of reactions for the thermal atomic layer deposition of Ru on itself. The slab was cut from the crystal at rev-vdW-DF2's lattice (a = 2.711, c = 4.276 Å), and is 6.5 Å thick, with its lowest 50% of atoms held. In rev-vdW-DF2 its surface energy is 10% above that of the lowest face that was tried, (0001). In rev-vdW-DF2's tests of this slab with Cl, CO and an adatom, a finer k-mesh than the energies' moved an energy of adsorption by up to 0.02 eV (1.0%), a wider cell (where the site was the same) by 0.008 eV (0.4%), and more held layers by 0.09 eV (4.8%), where the percentages are of those energies' mean size.", "method": "Plane-wave PAW DFT. rev-vdW-DF2 made the structures and vibrations, from starts that learned potentials proposed, and r²SCAN+rVV10, optB88-vdW and RPBE are single points on those structures. optB88-vdW is close kin to rev-vdW-DF2, so their agreement shows little, and RPBE has no dispersion, so it binds large fragments too weakly. A star marks what is adsorbed. Each fragment is alone in its cell on a clean face, where a film that grows is crowded and rough. Energies are electronic, with no zero-point energy unless they say so. The slab is Ru56, with its lowest 28 atoms held, in a cell of 0.93 nm² by 22.5 Å, with a dipole correction. Its k-mesh is 2×2 shifted for structures and 3×3 for energies, which are extrapolated from a Gaussian smearing of 0.2 eV. Each energy had a search for lower electronic states. rev-vdW-DF2's also tested for a magnet, and the other methods have spin only where it found one. Free molecules and solids were relaxed in rev-vdW-DF2 too, in cells and meshes of their own, and each method has one cutoff for them and the slab. Atoms count as bonded within 1.22 times the sum of their covalent radii plus 0.1 Å, and hollows of different stacking aren't told apart. Wavenumbers are with the slab held still, so by the reduced mass the stretch of a bond to one of its atoms is too low, by up to about half where that atom is much the lighter.", "search": "The learned potential PET-MAD relaxed 32 starts, which were made by docking it at random sites. It then tried 16 changes to the lowest. Another learned potential relaxed 96 more starts. DFT relaxed 3 of the proposed structures.", "known_errors": ["Against 9 binding energies of H, O and small molecules on Ru, Rh and Ir, derived from measurements, the mean absolute error was 0.33 eV (29% of the mean size) in rev-vdW-DF2, 0.49 (43%) in r²SCAN+rVV10, 0.33 (29%) in optB88-vdW and 0.29 (25%) in RPBE. In rev-vdW-DF2, all of them were too strong. RPBE's error is mostly that of NH₃ and two alkanes, which it binds too weakly or not at all. In rev-vdW-DF2, 7 differences between them of over 0.2 eV (0.61 on average) were 25% off, and 100% had the right sign. So rev-vdW-DF2 missed our pass mark (0.2 eV and 25%, with differences under 50% off and 85% right in sign). Trends between faces are barely tested. No measured case had a halogen, a precursor or a large ligand, or was on Mo or a compound.", "A random 75 early fragments were searched again, about three times as hard and from another seed. In rev-vdW-DF2 that found a state over 0.1 eV lower (3% of a mean formation energy) in 6 of them, by at most 0.8 eV. The larger ones among them had had about 50 to 65 starts on PET-MAD, where later ones have 112."], "formation_energy_eV": {"reaction": "BH3(g) → BH2* + 0.5 H2(g)", "rev-vdW-DF2": -2.72, "r²SCAN+rVV10": -2.98, "optB88-vdW": -2.45, "RPBE": -2.2, "range": "0.78 eV, 30% of their mean size (0.53 eV without RPBE)", "signs": "agree"}, "in_rev-vdW-DF2": {"bonded": "B to 4 Ru; H to 1 Ru (×2)", "bonds_to_the_slab_Å": {"B1–Ru(s)": [2.12, 2.13, 2.21, 2.24], "H2–Ru(s)": [1.82], "H3–Ru(s)": [1.91]}, "own_bonds_Å": {"B1–H2": 1.35, "B1–H3": 1.31}, "bader_charge_e": -0.25, "bader_charges_e": {"B1": 0.48, "H2": -0.33, "H3": -0.4}, "work_function_eV": {"clean": 5.2, "with_it": 5.11}, "d_band_centre_of_the_bonded_atoms_when_clean_eV": -1.38, "largest_move_of_a_slab_atom_Å": 0.09, "wavenumbers_cm-1": "339 372 383 409 439 726 1096 1664 1860", "poses_and_their_eV_above_it_on_the_structures_mesh": [["B to 4 Ru; H to 1 Ru (×2)", 0.0], ["B to 4 Ru; H to 1 Ru (×2)", 0.06]], "structure_Å": "B1 0.00 0.00 0.89; H2 0.88 0.82 1.50; H3 -0.61 -0.81 1.72; Ru(s) 1.31 -1.39 -0.28; Ru(s) 1.26 1.33 -0.20; Ru(s) -1.45 1.40 0.00; Ru(s) -1.38 -1.39 0.07"}, "run_times": ["a search for a fragment's poses with the learned potential PET-MAD (59 atoms): 70 s on 16 vCPUs (AMD EPYC).", "relaxations with a learned potential, and not DFT (59 atoms): 5 s on one shared H100.", "rev-vdW-DF2 relaxation of a slab, 4 runs (56 to 59 atoms): 27 to 362 s each on 16 vCPUs (AMD EPYC, Intel Xeon).", "rev-vdW-DF2 single point on a slab, with a search for lower electronic states, 3 runs (56 to 59 atoms): 19 to 283 s each on 16 vCPUs (AMD EPYC, Intel Xeon).", "r²SCAN+rVV10 single point on a slab, with a search for lower electronic states, 2 runs (56 to 59 atoms): 117 to 134 s each on 16 vCPUs (AMD EPYC, Intel Xeon).", "optB88-vdW single point on a slab, with a search for lower electronic states, 2 runs (56 to 59 atoms): 39 to 45 s each on 16 vCPUs (AMD EPYC).", "RPBE single point on a slab, with a search for lower electronic states, 2 runs (56 to 59 atoms): 35 to 65 s each on 16 vCPUs (Intel Xeon).", "rev-vdW-DF2 force constants of an adsorbate by finite differences in the DFT code (59 atoms): 357 s on 16 vCPUs (AMD EPYC)."]}